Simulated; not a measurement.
{"formula": "BaSiO3", "space_group": "R-3m", "property": "point defect", "of": {"defect": "K on Ba's site", "site": ["Ba", "6c", 0, 0, 0.2135]}, "method": {"name": "r²SCAN supercell at one k-point, searched from several starting structures in PBEsol, relaxed in VASP, given its energies by single points in our DFT code, corrected for its size, and set against HSE06's band edges", "program": "VASP 6.6.1 for the supercells' structures, with our DFT code for their energies, our DFT code for the band edges and the permittivity, and pydefect 0.10.1 for the correction", "known_error": "Twenty-four acceptors' levels were 0.26 eV from measured ones on average, and mostly too deep, and localised holes were up to 0.8 eV too deep; formation energies were 0.5 eV off for Schottky and Frenkel pairs, nearly all in halides, and a like calculation of neutral oxygen vacancies was 0.8 eV off. All those tests but the oxygen vacancies' had VASP's energies for the supercells, and not our DFT code's. The cells weren't relaxed again in our DFT code, which would usually change the energies only slightly. A capture's relaxation and emission peak are more sensitive to that."}, "notes": ["Charges from +1 to −1 were calculated, in a supercell of 90 atoms whose images lie 10.8 Å apart. There, at one mean-value k-point, away from Γ, VASP relaxed nine defect structures with PBEsol, and then, with r²SCAN, the best at each charge that the defect held. A relaxation stops, often at its first step in the second functional, once it is predicted to gain under 4 meV more in the first or 8 meV in the second, and that gain is counted. One that runs out of steps may have up to 50 meV left. The size correction (after Kumagai and Oba) uses a static permittivity of 17 to 27 by axis. Of two sites it is on the one that is lowest at a charge of −1, by 0.02 eV in PBEsol. Its other charges were started only there, and on another site its levels may differ.", "The remaining notes are on the crystal's structure and ground state.", "A real form can lie above another if it is made at high pressure or temperature. DFT can also misrank two forms, as r²SCAN puts rutile above anatase, and hcp Co above bcc.", "The gap in r²SCAN is typically 20 to 30% too narrow, by our tests."], "caution": "Some of these results are doubtful; see the notes after them.", "values": {"host_band_gap_eV": 5.31, "stable_charges": [0, -1], "further_charges_may_be_stable": true, "transition_levels": [{"charges": "0/-1", "above_valence_band_eV": 0.94, "below_conduction_band_eV": 4.37, "kind": "hole localised at the defect"}], "formation_energy_with_fermi_level_at_valence_band_top_eV": {"+1": null, "0": 1.14, "-1": 2.08}, "formation_energy_with_fermi_level_in_mid_gap_eV": -0.57, "growth_for_these_energies": {"favours_the_defect": "most", "chemical_potentials_from_elements_at_0_K_eV": {"K": -2.41, "Ba": -5.63}, "in_equilibrium_with": ["the phases into which the crystal would decompose, in its place", "O₂ gas at 1000 K and 1 bar", "solid Ba₂SiO₄ from the Materials Project", "solid Ba₂Si₃O₈ from the Materials Project", "solid K₄BaSi₃O₉ from the Materials Project"]}, "unpaired_electrons": {"0": 1, "-1": 0}, "capture_of_a_carrier": {"charge_before": 0, "captures": "electron", "zero_phonon_line_eV": 4.37, "relaxation_energy_eV": 1.36, "mean_phonon_energy_meV": 80, "huang_rhys_factor": 17.0, "classical_barrier_to_nonradiative_capture_eV": 1.67, "emission_peak_if_radiative_eV": 3.01, "emission_width_at_300_K_eV": 0.81}}, "structure": {"cell": {"a": 5.552, "c": 19.967}, "sites": [["Ba", "3a", 0, 0, 0], ["Ba", "6c", 0, 0, 0.2135], ["Si", "3b", 0, 0, 0.5], ["Si", "6c", 0, 0, 0.3806], ["O", "9e", 0.5, 0, 0], ["O", "18h", 0.1413, 0.8587, 0.5583]], "relaxed_in": "r²SCAN", "starting_structure": "a calculated one from the Materials Project"}, "ground_state": {"method": "r²SCAN", "program": "our DFT code", "energy_above_hull_meV_per_atom": 256, "magnetic_order": "none"}, "notes_on_the_results": {"notes": ["Aligned by the mean electrostatic potential, HSE06's valence-band top lies 0.88 eV below r²SCAN's, and its conduction-band bottom 0.17 eV above r²SCAN's, whose gap is 4.26 eV with the supercell's settings. Unless it is said below, a deep level stays put while those edges move, so its depth changes by that edge's shift.", "The formation energies and levels are from single points in our DFT code with r²SCAN, at the same k-point, on the structures that VASP relaxed: the perfect cell's and the defect's at charges of +1 and −1, and also as the trapped hole distorts it. The elements' energies are our DFT code's too, as the chemical potentials are. The structures, the spins, the orbitals that decide which states count and the relaxation that follows a capture are VASP's. So are r²SCAN's own gap and band edges above, and the energy by which the perfect crystal traps a carrier, which therefore compares only roughly with the energies here.", "At the level (0/−1) the hole is localised on a pair of O that were 2.35 Å apart. Its energy is taken from the orbital that it empties, in the distorted cell with that orbital filled, since r²SCAN would spread it out, and moves with the valence-band top from r²SCAN to HSE06. It isn't known whether the defect can turn positive, since no starting structure put a second hole into the first one's distortion.", "At a charge of −1, it has 12 O at 2.80 to 2.90 Å and 4 Si at 3.32 Å, where Ba had 12 O at 2.80 to 2.88 Å and 4 Si at 3.34 Å. At a charge of 0 the defect has the localised hole. It is shared by two O, which close from 2.35 to 2.13 Å and hold 49% and 40% of its orbital.", "At a charge of +1 it or the atoms near it can rearrange, but the best such structure that was found didn't come out stable: it has 12 O at 2.79 to 3.00 Å and 4 Si at 3.29 to 3.38 Å, where Ba had 12 O at 2.80 to 2.88 Å and 4 Si at 3.34 Å, and two O have formed a bond of 1.55 Å.", "These energies put the crystal 236 meV per atom above its competing phases of other formulas, so it is taken as level with them, which narrows the chemical potentials' range or fixes them.", "At a charge of 0 the defect can capture an electron from the conduction-band bottom, which frees 4.37 eV. The atoms then move, by 2.1 amu^½ Å in mass-weighted distance, and give 1.36 eV to phonons, so the emission peaks at 3.01 eV. Of that relaxation, 0.38 eV is the correction for the cell's size, mostly for the ions' polarisation beyond it. The motion and its forces are only those within the cell. By the forces that set off that motion, the phonons' mean energy is 80 meV, and so the Huang–Rhys factor is 17. That makes the band 0.78 eV wide at half its height in the cold, and 0.81 eV at 300 K. The two states' parabolas cross 1.7 eV up, which is the classical barrier to capture without light. Any error in HSE06's gap passes into these energies. Stiff modes rule the phonons' mean energy, so the Huang–Rhys factor is a lower bound. The electron is taken from its band's edge, though by this method it first traps itself in this crystal, by 1.12 eV, which would lower the zero-phonon line by as much. In our tests in GaN, this method's emission peaks were 0.15 to 0.9 eV too low.", "By this method a hole also traps itself in the perfect crystal, by 0.56 eV, so no more than the rest of its depth binds it to the defect.", "O₂ is taken as no richer than at 1000 K and 1 bar, and all else is at 0 K. With the Fermi level less than 3.23 eV below the conduction-band bottom its energy is below zero, so it would form until it had pushed the Fermi level back. No growth is in equilibrium with so unstable a crystal. Its own atoms' chemical potentials are on average 0.24 eV higher than those that are used, and one element's may be many times that, which would shift the formation energies, but not the levels.", "Only the nearest neighbours are listed, so longer bonds may be left out. HSE06 often makes so wide a gap too narrow, by a few tenths of an eV or, in the widest, by over 2 eV, so levels may lie further from one edge or both than is given, and one just inside the true gap may be missed. The edges' error also passes into the formation energies of charged states, and of those with a shallow or localised carrier.", "With two or more holes, this defect may have a lower structure than the search found, since two O atoms can then bond, and not every pair was tried. So the values that this is likeliest to change aren't given, and the others are for the structures that were found.", "The remaining notes are on the crystal's structure and ground state.", "The crystal lies 256 meV per atom above another structure of this formula, one from the Materials Project in space group C2/c."]}, "run_times": {"this_property": ["Our DFT code, r²SCAN single point (15 atoms, 4×4×4 k-mesh): 9 s on 4 vCPUs (AMD EPYC).", "Our DFT code, HSE06 single point with band energies (15 atoms, 36 k-points, bands at 1 k-point): 25 s on 16 vCPUs (AMD EPYC).", "Our DFT code, r²SCAN single point with band energies (15 atoms, 128 k-points, bands at 4 k-points): 8 s on 4 vCPUs (AMD EPYC).", "Our DFT code, r²SCAN DFPT Γ-point phonons, permittivity and Born charges with their ground state (15 atoms, 4×4×4 k-mesh, further k-points of its own for the field's response): 27 s on 16 vCPUs (AMD EPYC).", "pydefect, finite-size charge corrections, 14 runs: 2 to 5 s each on 4 vCPUs, summing to 41 s.", "Our DFT code, r²SCAN single point, 4 runs (90 atoms, 1 k-point): from 30 s to 1.7 min (charged cell) on 4 vCPUs (Intel Xeon), summing to 5.2 min.", "Our DFT code, r²SCAN single point with band energies (15 atoms, 128 k-points, bands at 16 k-points): 21 s on 4 vCPUs (Intel Xeon).", "Its runs, timed or not, include those on the perfect crystal, and any on an element, but not those behind its hull of competing phases."]}}